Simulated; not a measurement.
{"material": "amorphous Al₀.₉Ta₀.₁O₁.₆ on InAs", "family": "amorphous insulators on silicon, germanium and other cubic channels", "design": {"channel": "InAs", "host": "Al", "guest": "Ta", "share": 0.1, "nitrogen": 0}, "what": "one periodic stack of amorphous Al₀.₉Ta₀.₁O₁.₆ and InAs(001), with two interfaces", "formula": "Al63In48Ta7As40O124", "method": "A stack is periodic, with two abrupt interfaces on InAs(001), and has no native oxide, interlayer, hydrogen or fixed charge. Both of the channel's faces end in In. The insulator has just enough extra anions to take the electrons of the faces' cut bonds. The insulator was melted and quenched between the faces by the learned potential PET-MAD, with every mass set to 25 u, under restraints that keep the channel whole, its back bonds free of anions, the anions apart and the film unpolarised. Then r²SCAN relaxed it for up to about eight steps at one k-point, with the channel's inner planes held, and lined up the two sides by the potentials at their atoms. The insulator's edges are medians over 6 cells of the glass alone, which PET-MAD quenched and r²SCAN relaxed. They are from PBE0 with 1/ε∞ of exact exchange, in one snapshot of PET-MAD's zero-point and 300 K vibrations. The channel's edges are HSE06's at r²SCAN's lattice, with the valence edge raised as spin–orbit coupling raises r²SCAN's. The code is our DFT code, but for the channel's lattice and spin–orbit shift and the glass's ε∞, which are VASP's.", "check_against_measurements": {"summary": "This method failed its check, against internal photoemission from one group on 12 channels and photoemission from seven groups on silicon. Between channels, a change in the insulator's conduction edge over the channel's valence edge was 0.68 eV off (root mean square), where 0.5 was allowed and predicting no change gives 0.70. A change of insulator was 0.69 eV off for electrons, against 0.64, and 0.87 for holes, against 0.92. Without silica, both were about twice as far off as predicting no change. Against internal photoemission, the conduction edges of insulators other than silica lay 0.5 eV too low on silicon, on average, and 0.5 eV too high on germanium. Barriers for holes were 0.7 eV too high on average, and Al₂O₃'s and HfO₂'s on silicon 0.9 to 2.3 eV too high. Nine of the alloy channels weren't compared, SiGe among them. The channel's gap, which the barrier for electrons subtracts, is unchecked, as are the density, the permittivity and the bonds.", "properties": {}}, "caveats": ["The potential feels no long-range field, and it sets where the ions near the interface end up, and so the interface's dipole. Melting eight pairs again in r²SCAN moved their mean barriers by up to 0.7 eV, and the standard errors leave that out.", "A stack has a gap if r²SCAN gives it over 0.3 eV at its one k-point. The others are averaged in, and the mean is unsound if they are the majority.", "By our own rule, a cell is partly crystallised if its cations' strongest Bragg peak is over half a perfect crystal's. Glassy ones have 0.15 to 0.4 of it, and some lie between.", "The hybrid's gaps of these glasses can miss those of real films by about 2 eV either way. Silica's is 9.9 eV against a measured 8.9 (Afanas'ev and Stesmans, 2000)."], "against_photoemission": "This very pair wasn't compared. In the check's Al₂O₃ on InAs, the insulator's conduction edge over the channel's valence edge is 0.26 eV above one group's measured value, and the barrier for holes is 0.80 eV above what follows from that group's gap of the insulator. This design may miss by another amount.", "this_stack": {"electron_barrier_ev": 3.401, "hole_barrier_ev": 3.517, "r2scan_gap_at_one_k_point_ev": 1.306}, "mean_of_all_stacks": {"electron_barrier_ev": 3.912, "hole_barrier_ev": 3.007, "percent_with_a_gap": 100.0}, "partly_crystallised": false, "strongest_bragg_peak_of_the_cations": 0.139, "mean_atom_of_the_channel_faces": {"bonds_to_insulator_anions": 2.312, "bonds_to_insulator_cations": 0.375, "bonds_along_the_face": 0.0, "share_with_under_four_bonds": 0.0}, "largest_force_left_ev_angstrom": 0.103, "quench_ps": 13.8, "structure_from_learned_potential": {"lattice_angstrom": [[12.219, 0.0, 0.0], [0.0, 12.219, 0.0], [0.0, 0.0, 33.601]], "sites_fractional": [["In", 0.9843, 0.0272, 0.4489], ["In", 0.2756, 0.2735, 0.4493], ["In", 0.0535, 0.5503, 0.4514], ["In", 0.2568, 0.7641, 0.4394], ["In", 0.5373, 0.0461, 0.4407], ["In", 0.7484, 0.2727, 0.4698], ["In", 0.4711, 0.5019, 0.4669], ["In", 0.7993, 0.7933, 0.4575], ["As", 0.1307, 0.3849, 0.4085], ["As", 0.3811, 0.1413, 0.4022], ["As", 0.1156, 0.8945, 0.4068], ["As", 0.389, 0.6255, 0.4061], ["As", 0.6291, 0.3968, 0.4171], ["As", 0.8644, 0.1571, 0.4074], ["As", 0.6431, 0.8809, 0.4102], ["As", 0.8912, 0.6412, 0.4108], ["In", 0.0053, 0.2578, 0.3627], ["In", 0.2534, 0.006, 0.3622], ["In", 0.0057, 0.7579, 0.3612], ["In", 0.258, 0.5052, 0.3623], ["In", 0.5194, 0.2712, 0.3637], ["In", 0.7612, 0.0111, 0.3629], ["In", 0.511, 0.7572, 0.3637], ["In", 0.7554, 0.5059, 0.3667], ["As", 0.125, 0.125, 0.3182], ["As", 0.375, 0.375, 0.3182], ["As", 0.125, 0.625, 0.3182], ["As", 0.375, 0.875, 0.3182], ["As", 0.625, 0.125, 0.3182], ["As", 0.875, 0.375, 0.3182], ["As", 0.625, 0.625, 0.3182], ["As", 0.875, 0.875, 0.3182], ["In", 0.0, 0.0, 0.2727], ["In", 0.25, 0.25, 0.2727], ["In", 0.0, 0.5, 0.2727], ["In", 0.25, 0.75, 0.2727], ["In", 0.5, 0.0, 0.2727], ["In", 0.75, 0.25, 0.2727], ["In", 0.5, 0.5, 0.2727], ["In", 0.75, 0.75, 0.2727], ["As", 0.125, 0.375, 0.2273], ["As", 0.375, 0.125, 0.2273], ["As", 0.125, 0.875, 0.2273], ["As", 0.375, 0.625, 0.2273], ["As", 0.625, 0.375, 0.2273], ["As", 0.875, 0.125, 0.2273], ["As", 0.625, 0.875, 0.2273], ["As", 0.875, 0.625, 0.2273], ["In", 0.0, 0.25, 0.1818], ["In", 0.25, 0.0, 0.1818], ["In", 0.0, 0.75, 0.1818], ["In", 0.25, 0.5, 0.1818], ["In", 0.5, 0.25, 0.1818], ["In", 0.75, 0.0, 0.1818], ["In", 0.5, 0.75, 0.1818], ["In", 0.75, 0.5, 0.1818], ["As", 0.125, 0.125, 0.1364], ["As", 0.375, 0.375, 0.1364], ["As", 0.125, 0.625, 0.1364], ["As", 0.375, 0.875, 0.1364], ["As", 0.625, 0.125, 0.1364], ["As", 0.875, 0.375, 0.1364], ["As", 0.625, 0.625, 0.1364], ["As", 0.875, 0.875, 0.1364], ["In", 0.9908, 0.0108, 0.0932], ["In", 0.249, 0.2512, 0.0915], ["In", 0.9912, 0.5122, 0.0911], ["In", 0.2529, 0.744, 0.0945], ["In", 0.4958, 0.0078, 0.0896], ["In", 0.7411, 0.257, 0.0903], ["In", 0.5057, 0.4922, 0.0909], ["In", 0.7392, 0.7614, 0.0898], ["As", 0.1232, 0.3844, 0.0492], ["As", 0.3606, 0.1235, 0.0436], ["As", 0.1112, 0.8658, 0.0571], ["As", 0.3742, 0.6204, 0.05], ["As", 0.6058, 0.3569, 0.0415], ["As", 0.8714, 0.1348, 0.0449], ["As", 0.6217, 0.8922, 0.0419], ["As", 0.8627, 0.6341, 0.0449], ["In", 0.9849, 0.2816, 0.0056], ["In", 0.2323, 0.9743, 0.0099], ["In", 0.9677, 0.7886, 0.0071], ["In", 0.2614, 0.4873, 0.0045], ["In", 0.4657, 0.2288, 0.986], ["In", 0.7537, 0.0142, 0.9959], ["In", 0.4839, 0.7554, 0.0055], ["In", 0.7296, 0.5026, 0.0057], ["Al", 0.8589, 0.8659, 0.7773], ["Al", 0.9709, 0.1568, 0.5387], ["Al", 0.7698, 0.1476, 0.9092], ["Al", 0.4156, 0.5748, 0.7029], ["O", 0.3308, 0.6698, 0.7305], ["Al", 0.8951, 0.2834, 0.6418], ["O", 0.335, 0.8496, 0.48], ["Al", 0.0323, 0.7163, 0.7844], ["O", 0.4588, 0.0775, 0.9504], ["Al", 0.3088, 0.8207, 0.8722], ["O", 0.5555, 0.2412, 0.6348], ["O", 0.6136, 0.6634, 0.8988], ["Al", 0.2968, 0.3571, 0.5337], ["O", 0.8909, 0.9205, 0.9761], ["Al", 0.2656, 0.6284, 0.5184], ["O", 0.2085, 0.5963, 0.9586], ["Al", 0.086, 0.376, 0.8052], ["O", 0.602, 0.6176, 0.8183], ["O", 0.1927, 0.2745, 0.6981], ["Al", 0.0682, 0.3174, 0.6837], ["Al", 0.4221, 0.1792, 0.6484], ["O", 0.2056, 0.4562, 0.7864], ["Al", 0.6562, 0.5606, 0.8623], ["O", 0.5839, 0.9157, 0.719], ["Al", 0.183, 0.1095, 0.5255], ["O", 0.9307, 0.6391, 0.6562], ["O", 0.8227, 0.9593, 0.8144], ["O", 0.5131, 0.7233, 0.6765], ["Ta", 0.0736, 0.9579, 0.7348], ["Al", 0.6539, 0.7484, 0.8048], ["O", 0.7852, 0.4165, 0.515], ["Ta", 0.4644, 0.0001, 0.7309], ["Al", 0.9691, 0.5184, 0.6356], ["O", 0.233, 0.8964, 0.8374], ["O", 0.288, 0.489, 0.7015], ["Al", 0.8099, 0.6209, 0.7488], ["O", 0.6761, 0.105, 0.9514], ["O", 0.3013, 0.9392, 0.9059], ["O", 0.8739, 0.0035, 0.6524], ["O", 0.6482, 0.4829, 0.9498], ["O", 0.0269, 0.5109, 0.5868], ["Al", 0.8852, 0.3641, 0.9366], ["O", 0.6256, 0.429, 0.8726], ["Al", 0.5544, 0.7925, 0.8838], ["O", 0.9591, 0.845, 0.701], ["O", 0.4701, 0.5104, 0.6587], ["Al", 0.8049, 0.0283, 0.5179], ["Al", 0.5279, 0.625, 0.6358], ["O", 0.522, 0.1274, 0.8742], ["O", 0.7626, 0.2927, 0.9264], ["O", 0.77, 0.4871, 0.7531], ["O", 0.6184, 0.1642, 0.4769], ["Al", 0.2617, 0.2403, 0.8542], ["O", 0.4035, 0.983, 0.781], ["O", 0.7965, 0.2028, 0.6185], ["O", 0.2571, 0.2663, 0.9071], ["Al", 0.7282, 0.5012, 0.6186], ["O", 0.0431, 0.2578, 0.6345], ["O", 0.6705, 0.4526, 0.6637], ["O", 0.003, 0.8609, 0.7755], ["O", 0.8968, 0.0894, 0.9249], ["Al", 0.3525, 0.0457, 0.5846], ["O", 0.2494, 0.7148, 0.5589], ["O", 0.0336, 0.3014, 0.7661], ["O", 0.6303, 0.6605, 0.9915], ["O", 0.3497, 0.3938, 0.4825], ["Al", 0.3008, 0.6851, 0.6046], ["O", 0.8603, 0.9429, 0.4806], ["O", 0.4929, 0.0526, 0.5719], ["O", 0.7018, 0.0228, 0.887], ["O", 0.1217, 0.2945, 0.8504], ["O", 0.0021, 0.4847, 0.505], ["O", 0.7462, 0.2063, 0.8588], ["O", 0.9551, 0.299, 0.5533], ["Al", 0.6787, 0.5026, 0.5368], ["Al", 0.6212, 0.7676, 0.7128], ["O", 0.9209, 0.4639, 0.9028], ["Al", 0.8376, 0.9161, 0.6892], ["Al", 0.5429, 0.3689, 0.6666], ["O", 0.2398, 0.2333, 0.5095], ["O", 0.5307, 0.9017, 0.9187], ["O", 0.1791, 0.0119, 0.7684], ["O", 0.6187, 0.2226, 0.5549], ["Al", 0.6538, 0.1791, 0.604], ["O", 0.5238, 0.5443, 0.7355], ["Ta", 0.4289, 0.8783, 0.6522], ["O", 0.4462, 0.6623, 0.5944], ["Al", 0.9949, 0.7071, 0.6948], ["O", 0.0597, 0.0932, 0.499], ["O", 0.1668, 0.8878, 0.7002], ["O", 0.5604, 0.7492, 0.7644], ["O", 0.104, 0.1388, 0.5686], ["O", 0.0207, 0.669, 0.9001], ["O", 0.0127, 0.2893, 0.9399], ["O", 0.1391, 0.6744, 0.692], ["O", 0.9274, 0.2876, 0.694], ["Al", 0.1916, 0.0017, 0.8774], ["O", 0.3029, 0.1549, 0.6153], ["O", 0.4952, 0.1485, 0.7324], ["Al", 0.3434, 0.4134, 0.7987], ["O", 0.1671, 0.6942, 0.782], ["Al", 0.6629, 0.489, 0.7184], ["Al", 0.5811, 0.6103, 0.9464], ["O", 0.5712, 0.4336, 0.512], ["O", 0.1802, 0.6441, 0.476], ["Al", 0.184, 0.5487, 0.6723], ["Al", 0.1695, 0.4822, 0.5836], ["O", 0.0788, 0.9043, 0.8896], ["O", 0.3585, 0.4893, 0.9043], ["O", 0.2467, 0.7158, 0.9006], ["Al", 0.4038, 0.9476, 0.9421], ["O", 0.3697, 0.8814, 0.7067], ["Al", 0.1316, 0.6992, 0.9335], ["O", 0.4107, 0.6277, 0.5089], ["O", 0.3421, 0.9228, 0.6111], ["Al", 0.9408, 0.2165, 0.7422], ["Al", 0.6891, 0.7861, 0.6287], ["O", 0.6264, 0.6428, 0.5371], ["Al", 0.5683, 0.1085, 0.524], ["O", 0.8482, 0.1636, 0.504], ["Al", 0.7564, 0.7025, 0.5507], ["O", 0.8618, 0.4228, 0.6252], ["Al", 0.2559, 0.7736, 0.7011], ["O", 0.2583, 0.0999, 0.8423], ["Al", 0.5455, 0.3495, 0.5544], ["O", 0.7309, 0.8251, 0.6755], ["Al", 0.6341, 0.3679, 0.9183], ["Ta", 0.6155, 0.1744, 0.8342], ["O", 0.9731, 0.7175, 0.8316], ["Al", 0.4917, 0.6992, 0.5438], ["O", 0.465, 0.0379, 0.496], ["O", 0.3418, 0.3605, 0.9761], ["O", 0.5055, 0.3059, 0.9306], ["Al", 0.769, 0.9212, 0.8619], ["Al", 0.393, 0.9265, 0.5152], ["O", 0.8738, 0.8659, 0.8902], ["O", 0.4442, 0.6613, 0.9501], ["Al", 0.601, 0.9367, 0.5736], ["Al", 0.2568, 0.5944, 0.7713], ["Al", 0.3076, 0.3448, 0.7094], ["O", 0.8283, 0.714, 0.5081], ["Ta", 0.9395, 0.5655, 0.8633], ["O", 0.0981, 0.0291, 0.974], ["Al", 0.3277, 0.6114, 0.9251], ["O", 0.3578, 0.3251, 0.8364], ["Al", 0.5748, 0.049, 0.9164], ["O", 0.9532, 0.6558, 0.7441], ["O", 0.3819, 0.5565, 0.796], ["O", 0.2369, 0.4971, 0.5382], ["O", 0.0706, 0.46, 0.6682], ["Al", 0.7677, 0.0553, 0.7762], ["O", 0.6363, 0.0635, 0.7961], ["O", 0.6598, 0.8291, 0.8478], ["O", 0.3149, 0.7525, 0.6513], ["O", 0.6684, 0.9986, 0.5296], ["O", 0.6826, 0.0371, 0.6045], ["O", 0.5623, 0.863, 0.6214], ["O", 0.6669, 0.6413, 0.6236], ["O", 0.227, 0.5656, 0.6221], ["O", 0.7953, 0.5925, 0.8529], ["O", 0.3825, 0.3433, 0.7543], ["Al", 0.516, 0.28, 0.7518], ["O", 0.4118, 0.3274, 0.5615], ["Al", 0.9896, 0.7985, 0.8749], ["O", 0.4958, 0.8457, 0.5431], ["O", 0.3604, 0.8768, 0.9842], ["O", 0.7299, 0.8195, 0.5801], ["Al", 0.1618, 0.2229, 0.6051], ["Ta", 0.0002, 0.9804, 0.9362], ["O", 0.4053, 0.3018, 0.6747], ["O", 0.8227, 0.1766, 0.7645], ["Al", 0.5049, 0.618, 0.7798], ["O", 0.8884, 0.0486, 0.5626], ["O", 0.7831, 0.7437, 0.7807], ["O", 0.704, 0.6456, 0.7137], ["O", 0.068, 0.8073, 0.9578], ["O", 0.0043, 0.0882, 0.7239], ["Al", 0.2783, 0.9988, 0.8047], ["Ta", 0.9184, 0.443, 0.5458], ["O", 0.104, 0.0993, 0.9006], ["O", 0.6358, 0.4368, 0.5837], ["O", 0.0057, 0.4876, 0.8232], ["Al", 0.8257, 0.0552, 0.61], ["Al", 0.3659, 0.3597, 0.9233], ["O", 0.4431, 0.0398, 0.6674], ["O", 0.8011, 0.5626, 0.5694], ["O", 0.8727, 0.4042, 0.9863], ["O", 0.2853, 0.0144, 0.5396], ["O", 0.5643, 0.2827, 0.8], ["O", 0.2026, 0.3444, 0.5833], ["O", 0.5897, 0.354, 0.7169], ["Al", 0.1087, 0.2431, 0.9043], ["O", 0.8036, 0.9517, 0.7399], ["O", 0.4343, 0.7734, 0.8588]]}, "structure_after_r2scan": {"lattice_angstrom": [[12.219, 0.0, 0.0], [0.0, 12.219, 0.0], [0.0, 0.0, 33.601]], "sites_fractional": [["In", 0.9799, 0.0153, 0.4492], ["In", 0.2697, 0.2607, 0.4496], ["In", 0.0486, 0.5379, 0.452], ["In", 0.2513, 0.7499, 0.4404], ["In", 0.5324, 0.0353, 0.4404], ["In", 0.7461, 0.2555, 0.4704], ["In", 0.4694, 0.484, 0.4673], ["In", 0.7951, 0.7792, 0.4577], ["As", 0.128, 0.3764, 0.4086], ["As", 0.3787, 0.1338, 0.402], ["As", 0.1151, 0.8859, 0.408], ["As", 0.3876, 0.6159, 0.407], ["As", 0.6283, 0.3868, 0.418], ["As", 0.8626, 0.1491, 0.408], ["As", 0.6398, 0.871, 0.4106], ["As", 0.889, 0.6318, 0.4108], ["In", 0.0008, 0.2527, 0.3628], ["In", 0.2487, 0.0001, 0.3623], ["In", 0.0022, 0.7535, 0.3617], ["In", 0.2541, 0.5011, 0.3627], ["In", 0.5156, 0.2675, 0.3641], ["In", 0.7558, 0.0048, 0.3636], ["In", 0.505, 0.7516, 0.3641], ["In", 0.7507, 0.5005, 0.3668], ["As", 0.125, 0.125, 0.3182], ["As", 0.375, 0.375, 0.3182], ["As", 0.125, 0.625, 0.3182], ["As", 0.375, 0.875, 0.3182], ["As", 0.625, 0.125, 0.3182], ["As", 0.875, 0.375, 0.3182], ["As", 0.625, 0.625, 0.3182], ["As", 0.875, 0.875, 0.3182], ["In", 0.0, 0.0, 0.2727], ["In", 0.25, 0.25, 0.2727], ["In", 0.0, 0.5, 0.2727], ["In", 0.25, 0.75, 0.2727], ["In", 0.5, 0.0, 0.2727], ["In", 0.75, 0.25, 0.2727], ["In", 0.5, 0.5, 0.2727], ["In", 0.75, 0.75, 0.2727], ["As", 0.125, 0.375, 0.2273], ["As", 0.375, 0.125, 0.2273], ["As", 0.125, 0.875, 0.2273], ["As", 0.375, 0.625, 0.2273], ["As", 0.625, 0.375, 0.2273], ["As", 0.875, 0.125, 0.2273], ["As", 0.625, 0.875, 0.2273], ["As", 0.875, 0.625, 0.2273], ["In", 0.0, 0.25, 0.1818], ["In", 0.25, 0.0, 0.1818], ["In", 0.0, 0.75, 0.1818], ["In", 0.25, 0.5, 0.1818], ["In", 0.5, 0.25, 0.1818], ["In", 0.75, 0.0, 0.1818], ["In", 0.5, 0.75, 0.1818], ["In", 0.75, 0.5, 0.1818], ["As", 0.125, 0.125, 0.1364], ["As", 0.375, 0.375, 0.1364], ["As", 0.125, 0.625, 0.1364], ["As", 0.375, 0.875, 0.1364], ["As", 0.625, 0.125, 0.1364], ["As", 0.875, 0.375, 0.1364], ["As", 0.625, 0.625, 0.1364], ["As", 0.875, 0.875, 0.1364], ["In", 0.9952, 0.006, 0.0924], ["In", 0.2531, 0.2461, 0.0913], ["In", 0.9951, 0.5068, 0.0912], ["In", 0.2574, 0.7392, 0.0941], ["In", 0.5015, 0.0007, 0.0893], ["In", 0.7449, 0.2524, 0.0895], ["In", 0.5093, 0.4878, 0.0905], ["In", 0.7441, 0.7546, 0.0893], ["As", 0.1236, 0.3751, 0.049], ["As", 0.3613, 0.1117, 0.0437], ["As", 0.1111, 0.8556, 0.0569], ["As", 0.3728, 0.6094, 0.0492], ["As", 0.6037, 0.3465, 0.0415], ["As", 0.8724, 0.1252, 0.0439], ["As", 0.6224, 0.8795, 0.0411], ["As", 0.8637, 0.6213, 0.0442], ["In", 0.9874, 0.2701, 0.0049], ["In", 0.2357, 0.9594, 0.0096], ["In", 0.9702, 0.7738, 0.0068], ["In", 0.2645, 0.4704, 0.0036], ["In", 0.4636, 0.2079, 0.9844], ["In", 0.7572, 0.9984, 0.9954], ["In", 0.4864, 0.7388, 0.0042], ["In", 0.7308, 0.4874, 0.0049], ["Al", 0.8613, 0.8362, 0.7779], ["Al", 0.9676, 0.1373, 0.5395], ["Al", 0.7705, 0.1239, 0.9086], ["Al", 0.4229, 0.5658, 0.7016], ["O", 0.3333, 0.6533, 0.7295], ["Al", 0.8933, 0.2603, 0.6422], ["O", 0.3317, 0.8264, 0.4828], ["Al", 0.0343, 0.6873, 0.7829], ["O", 0.4572, 0.0553, 0.9489], ["Al", 0.3078, 0.7959, 0.8704], ["O", 0.5529, 0.2191, 0.6356], ["O", 0.6127, 0.639, 0.8978], ["Al", 0.2952, 0.3377, 0.5341], ["O", 0.8928, 0.9033, 0.976], ["Al", 0.2621, 0.6084, 0.519], ["O", 0.2082, 0.5758, 0.9577], ["Al", 0.0849, 0.3477, 0.8035], ["O", 0.5988, 0.592, 0.818], ["O", 0.1925, 0.2549, 0.6984], ["Al", 0.0644, 0.2942, 0.6865], ["Al", 0.419, 0.1596, 0.649], ["O", 0.2056, 0.4207, 0.785], ["Al", 0.6563, 0.5356, 0.8615], ["O", 0.5833, 0.8888, 0.7183], ["Al", 0.1798, 0.092, 0.526], ["O", 0.9272, 0.6155, 0.6556], ["O", 0.8255, 0.9307, 0.8147], ["O", 0.5094, 0.6909, 0.6773], ["Ta", 0.0689, 0.9332, 0.7333], ["Al", 0.6527, 0.7222, 0.8045], ["O", 0.7844, 0.3973, 0.5149], ["Ta", 0.4666, 0.9773, 0.7297], ["Al", 0.9674, 0.494, 0.6363], ["O", 0.2322, 0.8708, 0.8355], ["O", 0.2842, 0.4719, 0.7071], ["Al", 0.8093, 0.5946, 0.7488], ["O", 0.6753, 0.0838, 0.9505], ["O", 0.2995, 0.9143, 0.9042], ["O", 0.8689, 0.9776, 0.6524], ["O", 0.6461, 0.4612, 0.9496], ["O", 0.0259, 0.4881, 0.5878], ["Al", 0.8832, 0.3421, 0.9353], ["O", 0.6274, 0.4038, 0.8719], ["Al", 0.553, 0.768, 0.8829], ["O", 0.9579, 0.8202, 0.7], ["O", 0.4636, 0.4871, 0.6583], ["Al", 0.8023, 0.0097, 0.5183], ["Al", 0.5272, 0.5973, 0.6345], ["O", 0.5252, 0.1061, 0.8737], ["O", 0.7607, 0.2697, 0.926], ["O", 0.7695, 0.4611, 0.7529], ["O", 0.6144, 0.1493, 0.4778], ["Al", 0.2613, 0.2142, 0.8537], ["O", 0.3992, 0.9621, 0.7787], ["O", 0.7941, 0.1794, 0.6193], ["O", 0.2541, 0.2424, 0.9065], ["Al", 0.7279, 0.4795, 0.6188], ["O", 0.0411, 0.2366, 0.6361], ["O", 0.6654, 0.4338, 0.6634], ["O", 0.0055, 0.8324, 0.7743], ["O", 0.8968, 0.0658, 0.9242], ["Al", 0.3498, 0.0278, 0.5845], ["O", 0.2448, 0.6911, 0.5604], ["O", 0.0312, 0.2765, 0.7634], ["O", 0.6308, 0.6438, 0.9896], ["O", 0.3482, 0.3761, 0.4832], ["Al", 0.2993, 0.6584, 0.605], ["O", 0.8582, 0.9269, 0.4803], ["O", 0.4901, 0.0306, 0.5717], ["O", 0.7019, 0.9981, 0.8865], ["O", 0.1205, 0.2668, 0.8487], ["O", 0.0017, 0.4641, 0.505], ["O", 0.7525, 0.1804, 0.8579], ["O", 0.9517, 0.2792, 0.554], ["Al", 0.6771, 0.4817, 0.5368], ["Al", 0.6198, 0.7411, 0.7127], ["O", 0.9181, 0.4399, 0.9008], ["Al", 0.835, 0.8897, 0.6892], ["Al", 0.5391, 0.348, 0.6669], ["O", 0.2356, 0.2164, 0.5097], ["O", 0.5293, 0.8778, 0.9178], ["O", 0.1718, 0.9872, 0.768], ["O", 0.6165, 0.2016, 0.5559], ["Al", 0.6512, 0.1574, 0.6048], ["O", 0.5242, 0.5217, 0.7351], ["Ta", 0.4238, 0.8573, 0.651], ["O", 0.4446, 0.639, 0.594], ["Al", 0.9927, 0.6823, 0.6939], ["O", 0.0562, 0.0763, 0.4998], ["O", 0.1659, 0.8667, 0.6992], ["O", 0.5593, 0.7237, 0.7641], ["O", 0.1016, 0.1195, 0.5694], ["O", 0.0201, 0.6427, 0.8987], ["O", 0.0115, 0.2679, 0.9387], ["O", 0.1374, 0.6522, 0.6913], ["O", 0.9218, 0.2626, 0.6944], ["Al", 0.1894, 0.9761, 0.8754], ["O", 0.3004, 0.1345, 0.6164], ["O", 0.5034, 0.1241, 0.7315], ["Al", 0.3434, 0.385, 0.7989], ["O", 0.1655, 0.6536, 0.7786], ["Al", 0.662, 0.4654, 0.7183], ["Al", 0.5795, 0.5887, 0.9456], ["O", 0.5701, 0.4121, 0.5122], ["O", 0.1761, 0.6284, 0.477], ["Al", 0.1825, 0.524, 0.6738], ["Al", 0.1682, 0.4597, 0.5843], ["O", 0.0758, 0.8804, 0.8876], ["O", 0.3542, 0.4669, 0.9028], ["O", 0.2445, 0.6927, 0.899], ["Al", 0.4019, 0.9257, 0.9404], ["O", 0.3684, 0.8601, 0.7055], ["Al", 0.1297, 0.6757, 0.9321], ["O", 0.4074, 0.6068, 0.5096], ["O", 0.3373, 0.9045, 0.6106], ["Al", 0.9348, 0.1902, 0.7417], ["Al", 0.6866, 0.764, 0.6283], ["O", 0.6243, 0.6219, 0.537], ["Al", 0.566, 0.0889, 0.5243], ["O", 0.8452, 0.1445, 0.5048], ["Al", 0.7539, 0.6823, 0.5504], ["O", 0.859, 0.4, 0.6262], ["Al", 0.2541, 0.752, 0.7006], ["O", 0.2574, 0.0745, 0.8409], ["Al", 0.5438, 0.3286, 0.5546], ["O", 0.728, 0.8, 0.6753], ["Al", 0.6329, 0.3459, 0.9181], ["Ta", 0.6208, 0.1486, 0.8338], ["O", 0.9743, 0.6924, 0.8302], ["Al", 0.4895, 0.6786, 0.5436], ["O", 0.4632, 0.0187, 0.4958], ["O", 0.3392, 0.3402, 0.975], ["O", 0.5031, 0.2854, 0.9298], ["Al", 0.7677, 0.8946, 0.8617], ["Al", 0.3918, 0.9081, 0.5159], ["O", 0.8701, 0.8357, 0.8901], ["O", 0.4423, 0.6382, 0.9493], ["Al", 0.599, 0.9151, 0.5734], ["Al", 0.2567, 0.5572, 0.7645], ["Al", 0.307, 0.3243, 0.7111], ["O", 0.8256, 0.6965, 0.5079], ["Ta", 0.939, 0.5401, 0.8613], ["O", 0.1014, 0.0072, 0.9725], ["Al", 0.3262, 0.5896, 0.9237], ["O", 0.3594, 0.2991, 0.8374], ["Al", 0.5749, 0.0255, 0.9158], ["O", 0.9513, 0.6308, 0.743], ["O", 0.3789, 0.5272, 0.7933], ["O", 0.234, 0.4762, 0.5388], ["O", 0.0674, 0.4373, 0.6702], ["Al", 0.7683, 0.0249, 0.7769], ["O", 0.6372, 0.0333, 0.7969], ["O", 0.658, 0.8041, 0.8472], ["O", 0.3129, 0.731, 0.6506], ["O", 0.6661, 0.9792, 0.5297], ["O", 0.6787, 0.0149, 0.605], ["O", 0.5586, 0.8395, 0.6219], ["O", 0.6654, 0.6197, 0.6232], ["O", 0.2278, 0.539, 0.6238], ["O", 0.7946, 0.5689, 0.8513], ["O", 0.3847, 0.3136, 0.7551], ["Al", 0.5195, 0.255, 0.7516], ["O", 0.4102, 0.3067, 0.5618], ["Al", 0.9871, 0.7724, 0.8742], ["O", 0.495, 0.8252, 0.5435], ["O", 0.3605, 0.8593, 0.9836], ["O", 0.7258, 0.7993, 0.5799], ["Al", 0.1591, 0.2026, 0.6064], ["Ta", 0.003, 0.9586, 0.9351], ["O", 0.4027, 0.2817, 0.6756], ["O", 0.821, 0.1478, 0.766], ["Al", 0.5015, 0.5929, 0.7795], ["O", 0.8855, 0.0275, 0.5631], ["O", 0.7825, 0.7162, 0.7812], ["O", 0.7048, 0.6215, 0.7138], ["O", 0.0651, 0.7849, 0.9558], ["O", 0.9999, 0.064, 0.7227], ["Al", 0.2748, 0.9742, 0.8029], ["Ta", 0.9175, 0.4236, 0.5457], ["O", 0.1031, 0.0746, 0.8991], ["O", 0.6344, 0.4164, 0.5838], ["O", 0.0049, 0.4595, 0.8217], ["Al", 0.8221, 0.0321, 0.6102], ["Al", 0.3627, 0.3377, 0.9219], ["O", 0.4395, 0.0188, 0.6675], ["O", 0.8002, 0.5421, 0.5694], ["O", 0.8726, 0.3883, 0.9846], ["O", 0.2834, 0.9975, 0.5396], ["O", 0.5694, 0.2568, 0.7996], ["O", 0.2013, 0.3226, 0.5842], ["O", 0.59, 0.331, 0.7166], ["Al", 0.1061, 0.2187, 0.903], ["O", 0.8047, 0.9225, 0.7404], ["O", 0.4334, 0.7481, 0.8579]]}, "definitions": "The barrier for holes is the channel's valence edge less the insulator's, and that for electrons is the insulator's conduction edge less the channel's. By our own rule, the glass's valence edge passes over one filled level for every 20 anions, which in oxides usually puts it 0.2 to 0.7 eV under the highest, and with nitrogen can put it further. Its conduction edge passes over up to as many empty levels that are spread over fewer than ten atoms.", "run_times": ["r²SCAN and HSE06 on the channel's crystal in our DFT code (8 atoms): 52 s on 16 vCPUs (AMD EPYC).", "melt, quench and vibrations of the glass with PET-MAD, 6 runs (120 atoms): 1,662 to 2,682 s each on 4 vCPUs (AMD EPYC).", "r²SCAN relaxation of the glass in our DFT code, 6 runs (120 atoms): 97 to 299 s each on 16 vCPUs (AMD EPYC, Intel Xeon).", "levels of the glass in our DFT code, once with HSE06 and twice with dielectric-dependent PBE0, 6 runs (120 atoms): 149 to 371 s each on 16 vCPUs (AMD EPYC, Intel Xeon).", "melt and quench of the insulator on the channel with PET-MAD, 10 runs (282 atoms): 761 to 1,756 s each on 16 vCPUs (AMD EPYC, Intel Xeon).", "r²SCAN relaxation of the stack in our DFT code, 10 runs (282 atoms): 248 to 1,060 s each on 16 vCPUs (AMD EPYC, Intel Xeon)."]}